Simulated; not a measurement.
{"formula": "CsNaPH", "space_group": "P3m1", "property": "lattice thermal conductivity", "of": {"temperature_K": 600}, "method": {"name": "the phonons' Boltzmann equation with three-phonon, four-phonon and isotope scattering, and wave-like tunnelling between branches, on forces from r²SCAN+rVV10", "program": "The DFT code, phono3py 4.13 and FourPhonon 1.3, with our own scripts for the force constants", "known_error": "In our tests near 300 K, some in PBEsol, crystals that were too anharmonic for this method or had imaginary modes came out at 0.3 to 4 times the measured value."}, "notes": ["Cs and Na are ordered here on sites with like surroundings, over which a real sample may mix them at random. The conductivity is the ordered model's. Scattering by disorder is left out, so the disordered alloy's may be several times lower, above all where it mixes unlike masses.", "Wavevectors q are in the reciprocal axes of the conventional cell.", "The remaining notes are on the crystal's structure and ground state.", "The gap in r²SCAN+rVV10 is typically 20 to 30% too narrow, by our tests."], "caution": "Some of these results are doubtful; see the notes after them.", "structure": {"cell": {"a": 5.08, "c": 4.791}, "sites": [["Cs", "1a", 0, 0, 0], ["Na", "1b", "1/3", "2/3", 0.4931], ["P", "1c", "2/3", "1/3", 0.4958], ["H", "1c", "2/3", "1/3", 0.7965]], "relaxed_in": "r²SCAN+rVV10", "starting_structure": "a guess, made by putting other elements into another crystal's structure, and relaxing or resizing it with learned potentials"}, "values": {"conductivity_W_per_m_K": null}, "ground_state": {"method": "r²SCAN+rVV10", "program": "dft", "energy_above_hull_meV_per_atom": 0, "magnetic_order": "none"}, "notes_on_the_results": {"notes": ["The conductivity isn't settled, since in displacements as large as thermal motion's at 600 K the cubic forces are 44.9% of the harmonic ones, and we trust force constants of the lattice at rest only up to 30%. The fitted force constants give no imaginary phonon.", "Its phonons' widths are on average 30.4% of their frequencies, counting none as over 100%, where we trust this perturbation theory only up to 8%. Without four-phonon scattering, whose calculated rates are unsure once they are so high, the mean width would be 8.2%. The solution itself came to 0.88 W/(m K), as a mean over directions. That and the figures below may be far off, and count as no values. In our tests, crystals that were too anharmonic mostly came out at 0.4 to 0.9 times their measured conductivities, but CuI at 4 times. The force constants were fitted to the forces in 150 randomly displaced supercells, with Born charges found by perturbation theory with r²SCAN.", "By direction, the solution came to 0.60 W/(m K) in the plane of a and b, and 1.45 along c.", "The heat capacity is 1.41 MJ/(m³ K). In displacements as large as classical thermal motion's, the cubic forces are 45% of the harmonic ones. The strongest bonds set that figure, which says little of a loosely held atom. Over all the modes, most of which carry little heat, the phonons' widths are on average 30.4% of their frequencies, and would be 8.2% without four-phonon scattering. Four-phonon collisions make 46% of the scattering of those that carry the heat.", "Half of the heat is carried by phonons below 37 cm⁻¹, and nine tenths below 162, in a spectrum that reaches 2254 and whose widest gap runs from 448 to 2233. Half is carried by free paths of over 3.3 nm, in modes that hold 1.9% of the heat capacity. Half is carried by phonons that are faster than 1.9 km/s, and half by those that live longer than 1.9 ps. These medians follow whichever modes still carry the heat, so more scattering can raise them. Those figures are of the mean over directions. In the worst one, half of the heat is carried by modes that hold 1.5% of the heat capacity, and the carriers' velocities have a median component that way of 1.5 km/s, and their lifetimes a median of 1.4 ps. In the best, those are 0.56%, 1.4 km/s and 3.5 ps.", "By frequency, in steps of 20 cm⁻¹ from zero, the shares of the heat are 23, 31, 10, 1, 2, 7, 8, 7, 4 and 4%, with 3% above 200. By branch, counted from the lowest at each wavevector, the first 6 carry 20, 18, 28, 2, 5 and 7%, and the other 6 together 21%.", "These are the 8 modes with the largest shares of the heat on this mesh of 3,825 wavevectors, each with its number of equivalent wavevectors, its frequency, speed and lifetime, and their joint share: branch 3 at q = (1/15, 0, 0), ×6, 19 cm⁻¹, 3.5 km/s, 13 ps, 4.5%; branch 3 at q = (0, 0, 1/17), ×2, 12 cm⁻¹, 2.8 km/s, 42 ps, 2.7%; branch 2 at q = (1/15, 0, 0), ×6, 10 cm⁻¹, 2.0 km/s, 24 ps, 2.6%; branch 3 at q = (0, 1/15, 1/17), ×6, 22 cm⁻¹, 3.4 km/s, 9.2 ps, 2.4%; branch 3 at q = (1/15, 0, 1/17), ×6, 21 cm⁻¹, 3.2 km/s, 9.5 ps, 2.3%; branch 1 at q = (1/15, 0, 1/17), ×6, 12 cm⁻¹, 1.8 km/s, 21 ps, 1.5%; branch 3 at q = (1/15, 1/15, 1/17), ×12, 32 cm⁻¹, 3.0 km/s, 3.6 ps, 1.2%; branch 1 at q = (1/15, 0, 0), ×6, 9 cm⁻¹, 1.8 km/s, 12 ps, 1.2%. The modes nearest Γ also stand for the longer waves that the mesh misses, so their shares, and those of the lowest frequencies, depend on the mesh. The four-phonon rates are sampled at random, so the lifetime and share of a mode that is scattered mostly that way can be far off.", "It would be the same with one isotope of each element, and the same by relaxation times, which treat every collision as resisting the flow. Tunnelling between modes gives 54% of it, or 0.47 W/(m K), which is left out of the shares of the heat above. Our own correction for the longest sound waves, which phono3py's mesh samples poorly, gives 4% of the conductivity. In grains of 100 nm, whose walls scatter every phonon, it is 0.84 W/(m K), or 95% as much. That includes 0.47 W/(m K) of tunnelling, which was calculated again with the walls' scattering added to the modes' widths. Of the heat in those grains, tunnelling aside, half is carried below 41 cm⁻¹ and nine tenths below 165, and the lowest three branches carry 61%. With tunnelling, the conductivity within such a grain is 0.56 W/(m K) along a, 0.56 along b and 1.40 along c. Tunnelling isn't calculated again for the mean value with one isotope of each element, but is held at 0.47 W/(m K). No value is given without four-phonon scattering, since it came out over three times as high or unphysical, as can happen where a mode has almost no three-phonon decay on the mesh.", "By the fitted force constants, the lowest optical mode at Γ is 89 cm⁻¹, moving the atoms mostly perpendicular to c, with 40% of its kinetic energy on P, 32% on Na and 29% on Cs; and the lowest mode of the waves that double the cell, at L, is 41 cm⁻¹, moving the atoms mostly perpendicular to c, with 84% of its kinetic energy on Cs. A mode can be low because its atoms are heavy, so these shares needn't show which atom is held most loosely.", "At 600 K its phonons are strongly damped. Heat then also shifts their frequencies, which is left out, and can change the value by a third or more. The widths and the four-phonon share may be too high, and the conductivity too low, since the crystal has stiff bonds, with phonons up to 2254 cm⁻¹, and where such bonds swing, as in a molecular ion, this method can overstate four-phonon scattering. Hydrogen's zero-point motion is large, and its effect on the force constants is left out. In our test, r²SCAN gave LiH 1.5 times its measured conductivity, and NaH 3 times a pressed pellet's.", "A separate calculation of its harmonic spectrum, by frozen waves, found no imaginary mode at its own wavevectors."]}, "run_times": {"this_property": ["Drawing of randomly displaced supercells: 1 s on 4 vCPUs (AMD EPYC).", "r²SCAN+rVV10 single point, 74 runs: from 5 s (32 atoms, 2×2×2 k-mesh) to 39 s (32 atoms, 30 k-points) on 16 vCPUs, summing to 11 min.", "r²SCAN+rVV10 single point, 80 runs: from 9 s (20 atoms, 12 k-points) to 21 s (24 atoms, 12 k-points) on 4 vCPUs, summing to 17 min.", "r²SCAN DFPT permittivity and Born charges with their ground state (4 atoms, 144 k-points, further k-points of its own for the field's response): 31 s on 4 vCPUs (Intel Xeon).", "phono3py and FourPhonon, phonon Boltzmann transport with three-phonon scattering and randomly sampled four-phonon processes, after a fit of force constants to given forces (4 atoms, 3,825 three-phonon q-points): 3.0 min on 16 vCPUs (AMD EPYC).", "Together these used 5.0 vCPU-hours."]}}